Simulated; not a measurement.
{"what": "the C 1s XPS line at a defect", "defect": "a vacancy of Si", "place": "3.8 Å into the 4H-SiC from interface 2, 4H-SiC(11-20) under SiO₂", "stack": "SiO₂ on 4H-SiC(11-20)", "series": ["XPS lines: the Si vacancy in a stack of SiO₂ on 4H-SiC(11-20), by its depth at interface 2, 4H-SiC(11-20) under SiO₂"], "model": "The clean cell has 247 atoms and is 10.7 × 10.1 Å in the plane. It repeats 15 Å of 4H-SiC and 11 Å of amorphous SiO₂, with no vacuum. In the plane the 4H-SiC has r²SCAN's lattice constant (a = 3.078 Å). The film is one small, fully bonded network of about 2.2 g/cm³, which stands in for the glass. Interface 1 has seven Si–O, four C–Si and three C–O bonds to the film. Interface 2 has seven Si–O, five C–Si and two C–O bonds to the film. The cell is one of 48 networks that were annealed by switching bonds under a model of springs, with four H atoms on chosen sorts of site. The learned potential PET-MAD relaxed the lowest, and r²SCAN chose among eight for a low energy, a clean gap, a small field in the channel and a usual density. The cell was aged until 47 anneals and pushes with PET-MAD proposed nothing that r²SCAN put 0.01 eV lower. r²SCAN then relaxed its atoms and its period. A real interface has many local structures, and this is only one.", "method": "XPS binding energies by ΔSCF in VASP 6.6.1, with plane waves to 420 eV and PAW potentials, in the screened hybrid HSE06, the meta-GGA r²SCAN and the GGA PBEsol, each self-consistent. A binding energy is the total energy with one core electron taken from one atom, less the ground state's, with the atoms held. The valence electrons relax about the hole. The hole is spherical and has no spin, and the other core electrons are frozen, so there are no multiplets, spin–orbit splittings, satellites or widths. The structures were relaxed beforehand in our DFT code's HSE06. The runs have the one k-point (¼, ¼, ¼). The electron leaves the cell, and the hole's periodic images are removed by this study's own solution of Komsa and Pasquarello's model, with the layers' calculated optical permittivities. That leaves a lone hole at its nearest interface, with the thick layer on each side going on for ever, and with any layer of under 8.5 Å between them as it is. No layer has free carriers. The defect has the lowest form that a search found near its site, from starts that were built by rule or proposed by learned potentials. It's named as it was built, and its bonds show what it became. Only a few of the added and near atoms have a hole. Most near ones were picked for a bond to an added atom or for the largest change of their potential in our DFT code, so they aren't typical. Each charge has the spin that a search for lower electronic states found in our DFT code, and keeps it with the hole. Of the charges that stayed at the defect, those given are up to three that HSE06 has lowest as the Fermi level crosses the gap of 4H-SiC, with the one at its top, and the neutral one of a bare O vacancy. None under −4 was tried, and those over +4 only for some impurities and added protons. The defect's own images are removed by that model too, with static permittivities, and its cell is lined up with the clean stack at the far atoms. The PAW files are C, H, O and Si_GW. VASP's warning from BRMIX comes once, as a charged cell's run starts from neutral atoms' densities, and is harmless there. Where mixing didn't settle, a run went on by direct minimisation, and any error from FEXCP is that first try's.", "known_errors": "Against measurements, this study's HSE06 values (r²SCAN's at metals) were off on average by 0.32 eV (28.4%) in 55 shifts of atoms at interfaces or defects (with the right sign in 50 of the 51 of 0.3 eV or more), 0.33 eV (12.1%) in 16 shifts between layers (with the right sign in 16 of the 16 of 0.3 eV or more) and 0.42 eV (42% of a typical shift of 1 eV) in 38 lines counted from another element's or from a metal's Fermi level. Our marks are 25% with nine right signs in ten for each of the first two groups, and 0.5 eV for the third. By those, the first misses. Without GeO₂'s values, whose miss led us to change Ge's PAW file, the first group was 0.29 eV (26.6%) off, and the first misses. 49 more measured values have no calculated one. A measured peak's assignment to a bonding is itself often inferred, and some were measured on another shell, as Ga's and Ge's 3d. As a test of the frozen core, HSE06's shifts between gas molecules were set against all-electron ΔSCF in PySCF: C 1s was, on average over 6 shifts, 0.09 eV (2%) off, mostly too large. In r²SCAN, a cell of twice the area moved six shifts in three clean stacks by up to 0.04 eV (4% of a shift of 1 eV), and a 4 × 4 mesh of k-points by up to 0.01. A shift between two layers includes this model's interface dipole. Its error can only be judged from the band offsets, which have the functional's own error too. Over this study's defects the size checks average 0.02, 0.03 and 0.07 eV at charges 0, ±1 and ±2 (about 9, 3 and 6% of the initial-state changes), though far-reaching forms have none. At ±3 and ±4, where few have one, the correction for the defect's images averages 0.4 eV (25%). No higher charge has one, so those are the least sure. ", "notes": ["With the defect in charge +2, a neighbouring C has moved into the vacant site; C56 lies 2.4 Å from its own site in the clean stack; C56 has moved onto the site of Si45.", "With the defect in charge +1, a neighbouring C has moved into the vacant site; C56 lies 2.4 Å from its own site in the clean stack; C56 has moved onto the site of Si45.", "An unpaired electron splits the lines of the atoms that it lies on, and the values are of the mean.", "No value is given where it wasn't run, as r²SCAN's hole had drawn electrons into an empty level. That is so in HSE06 for C56 in charge +2 and C56 in charge +1.", "No value is given where the hole pulls an empty level under the filled ones, and draws electrons into it, which sudden photoemission need not do. That is so in r²SCAN and PBEsol for C56 in charge +2 and C56 in charge +1.", "No value is given where the far atoms' levels don't move as a lone hole would move them, so that its images can't be removed. That is so in PBEsol for C24 in charge +2."], "conventions": "A shift is positive where the binding energy is higher, and counts from a layer's mean line in the clean stack: C 1s from that of the 4H-SiC. A mean line is that of the layer's regular inner atoms, with their mean initial state and the mean screening of up to three of them. A shift's initial-state part is that of the core's Kohn–Sham level in the ground state, and its final-state part is the rest, which comes from how the hole is screened. Each binding energy is calculated as a difference from the same line in a gas, and put on an absolute scale by the measured C 1s at 290.91 eV in CH₄ (as given in Huang, J. Chem. Theory Comput., 20, 7990, 2024). A shift uses no measured value. The valence edge of 4H-SiC is its bulk's, at the layer's middle in the clean stack, in each functional's own bands, and a crystal's includes spin–orbit coupling. Its distance from this cell's last filled level is our DFT code's, with r²SCAN's for PBEsol. A measurement from the Fermi level is higher by that level's height over the edge. An IAO charge is an atom's charge in our DFT code's intrinsic atomic orbitals, in HSE06, without the hole. Atoms keep their numbers in the clean stack. A depth counts from the plane that divides two layers, which an interface's own atoms can lie on either side of. Both interfaces are 4H-SiC(11-20) under SiO₂. Added atoms follow the last. A change is an atom's binding energy with the defect, less its own in the clean stack. Places in Å count from the defect's centre, with z across the layers. In the model of the images the defect is three Gaussian charges of either sign, at that centre and 4 Å above and below it, which add up to its own and are fitted to the far atoms' levels. A size check is what a cell of twice the area, relaxed again, would add to a line's initial-state part, going by the potential at that atom in our DFT code's HSE06. The values don't include it.", "mean_lines_of_the_clean_stack": [{"line": "C 1s", "layer": "4H-SiC", "inner_atoms": 48, "of_which_a_hole_counts_in_the_mean": 1, "shift_eV": "the zero", "C 1s binding energy from the valence edge of 4H-SiC, eV": {"HSE06": 281.5, "r²SCAN": 281.83, "PBEsol": 282.27}, "standard_deviation_of_their_initial_state_shifts_in_PBEsol_eV": 0.05, "slope_of_the_layer's_initial_state_shifts_along_z_in_PBEsol_eV_per_nm": -0.04, "part of the line that is screening by the other layers, in the continuum model, eV": 0.04}], "the_same_atoms_in_the_clean_stack": [{"atom": "C56", "place": "5.3 Å into the 4H-SiC from interface 2", "bonds_angstrom": {"Si63": 1.879, "Si77": 1.88, "Si45": 1.881, "Si55": 1.896}, "iao_charge": -1.07, "C 1s shift, eV": {"HSE06": -0.01, "r²SCAN": -0.01, "PBEsol": -0.01}, "parts_of_PBEsol's_shift_eV": {"initial_state": -0.03, "final_state": 0.02}}, {"atom": "C24", "place": "2.2 Å into the 4H-SiC from interface 2", "bonds_angstrom": {"Si13": 1.884, "Si23": 1.886, "Si45": 1.886, "Si31": 1.896}, "iao_charge": -1.09, "C 1s shift, eV": {"HSE06": 0.12, "r²SCAN": 0.12, "PBEsol": 0.11}, "parts_of_PBEsol's_shift_eV": {"initial_state": 0.02, "final_state": 0.09}}], "with_the_defect": [{"charge": "+2", "net_spin_moment_mu_B": 0, "Fermi levels at which our DFT code's HSE06 has it lowest of the charges that stayed at the defect, in eV over the valence edge of 4H-SiC where that layer comes nearest, in a gap of 3.13 eV": [0.0, 1.26], "place": "3.8 Å into the 4H-SiC from interface 2", "new_bonds_angstrom": {"C24–C56": 1.51, "C36–C56": 1.52, "C46–C56": 1.53}, "broken_bonds_angstrom": {"Si55–C56": 3.62, "C56–Si63": 3.56, "C56–Si77": 3.56}, "atoms_with_a_hole": [{"atom": "C56", "which": "0.5 Å from the defect's centre", "place": "3.4 Å into the 4H-SiC from interface 2", "bonds_angstrom": {"C24": 1.513, "C36": 1.516, "C46": 1.526}, "bond_angles_degrees": [119, 120, 120], "iao_charge": 0.17, "size_check_eV": -0.02}, {"atom": "C24", "which": "1.6 Å from the defect's centre", "place": "2.4 Å into the 4H-SiC from interface 2", "bonds_angstrom": {"C56": 1.513, "Si23": 1.952, "Si13": 1.983, "Si31": 1.988}, "iao_charge": -0.75, "C 1s shift, eV": {"HSE06": 1.97, "r²SCAN": 1.84}, "change_eV": {"HSE06": 1.85, "r²SCAN": 1.72}, "size_check_eV": -0.03}], "near_atoms_angstrom": {"C56": [-0.25, 0.19, -0.41], "C24": [0.7, -0.49, -1.36], "C36": [-1.56, -0.5, -0.06], "C46": [-0.08, 1.68, -0.1], "Si23": [0.81, -2.44, -1.41], "Si31": [2.6, 0.1, -1.49], "Si59": [-0.94, 2.46, 1.49], "Si47": [1.71, 2.49, -0.02], "Si57": [-2.63, 0.04, 1.51], "Si35": [-1.77, -2.48, -0.01], "Si25": [-2.69, 0.04, -1.57], "C42": [-0.02, -3.12, 0.09], "Si13": [-0.11, -0.05, -3.12], "Si63": [2.68, -0.01, 1.61], "Si77": [0.01, -0.02, 3.13], "Si27": [-0.98, 2.52, -1.66], "Si55": [0.89, -2.58, 1.62]}, "PBEsol's initial-state changes of the near atoms' lines, with no hole, eV": {"C56 1s": 4.39, "C24 1s": 1.92, "C36 1s": 2.04, "C46 1s": 1.85, "Si23 2p": 0.92, "Si31 2p": 0.95, "Si59 2p": 0.92, "Si47 2p": 0.96, "Si57 2p": 0.99, "Si35 2p": 0.97, "Si25 2p": 1.05, "C42 1s": 1.02, "Si13 2p": 1.08, "Si63 2p": 1.32, "Si77 2p": 1.34, "Si27 2p": 0.99, "Si55 2p": 1.29}}, {"charge": "+1", "net_spin_moment_mu_B": 1, "hirshfeld_spins_in_dft's_HSE06": {"C56": 0.48}, "Fermi levels at which our DFT code's HSE06 has it lowest of the charges that stayed at the defect, in eV over the valence edge of 4H-SiC where that layer comes nearest, in a gap of 3.13 eV": [1.26, 2.03], "place": "3.8 Å into the 4H-SiC from interface 2", "new_bonds_angstrom": {"C24–C56": 1.56, "C36–C56": 1.57, "C46–C56": 1.56}, "broken_bonds_angstrom": {"Si55–C56": 3.58, "C56–Si63": 3.52, "C56–Si77": 3.5}, "atoms_with_a_hole": [{"atom": "C56", "which": "0.5 Å from the defect's centre", "place": "3.4 Å into the 4H-SiC from interface 2", "bonds_angstrom": {"C46": 1.562, "C24": 1.563, "C36": 1.572}, "bond_angles_degrees": [118, 119, 119], "iao_charge": -0.04, "size_check_eV": -0.02}, {"atom": "C24", "which": "1.7 Å from the defect's centre", "place": "2.4 Å into the 4H-SiC from interface 2", "bonds_angstrom": {"C56": 1.563, "Si23": 1.923, "Si13": 1.924, "Si31": 1.948}, "iao_charge": -0.78, "C 1s shift, eV": {"HSE06": 1.22, "r²SCAN": 1.2, "PBEsol": 1.14}, "parts_of_PBEsol's_shift_eV": {"initial_state": 1.17, "final_state": -0.03}, "change_eV": {"HSE06": 1.09, "r²SCAN": 1.08, "PBEsol": 1.04}, "parts_of_PBEsol's_change_eV": {"initial_state": 1.15, "final_state": -0.11}, "size_check_eV": -0.01}], "near_atoms_angstrom": {"C56": [-0.23, 0.19, -0.38], "C24": [0.72, -0.5, -1.4], "C36": [-1.61, -0.51, -0.07], "C46": [-0.08, 1.73, -0.12], "Si23": [0.82, -2.42, -1.4], "Si31": [2.58, 0.08, -1.49], "Si59": [-0.92, 2.46, 1.47], "Si47": [1.69, 2.5, -0.02], "Si57": [-2.62, 0.02, 1.49], "Si35": [-1.77, -2.46, 0.01], "Si25": [-2.68, 0.03, -1.54], "Si13": [-0.09, -0.06, -3.09], "Si77": [0.03, -0.04, 3.1], "C42": [-0.02, -3.1, 0.1], "Si63": [2.67, -0.01, 1.6], "Si27": [-0.97, 2.52, -1.63], "Si55": [0.89, -2.56, 1.63]}, "PBEsol's initial-state changes of the near atoms' lines, with no hole, eV": {"C56 1s": 2.85, "C24 1s": 1.15, "C36 1s": 1.24, "C46 1s": 1.1, "Si23 2p": 0.41, "Si31 2p": 0.45, "Si59 2p": 0.47, "Si47 2p": 0.47, "Si57 2p": 0.51, "Si35 2p": 0.48, "Si25 2p": 0.36, "Si13 2p": 0.36, "Si77 2p": 1.0, "C42 1s": 0.59, "Si63 2p": 0.99, "Si27 2p": 0.3, "Si55 2p": 0.84}}, {"charge": "−2", "net_spin_moment_mu_B": 2, "hirshfeld_spins_in_dft's_HSE06": {"C36": 0.54, "C46": 0.54, "C56": 0.17}, "Fermi levels at which our DFT code's HSE06 has it lowest of the charges that stayed at the defect, in eV over the valence edge of 4H-SiC where that layer comes nearest, in a gap of 3.13 eV": [2.3, 2.81], "place": "3.8 Å into the 4H-SiC from interface 2", "atoms_with_a_hole": [{"atom": "C56", "which": "2.0 Å from the defect's centre", "place": "5.4 Å into the 4H-SiC from interface 2", "bonds_angstrom": {"Si77": 1.783, "Si63": 1.803, "Si55": 1.808}, "bond_angles_degrees": [113, 113, 114], "iao_charge": -1.12, "C 1s shift, eV": {"HSE06": -2.65, "r²SCAN": -2.61, "PBEsol": -2.42}, "parts_of_PBEsol's_shift_eV": {"initial_state": -1.7, "final_state": -0.72}, "change_eV": {"HSE06": -2.64, "r²SCAN": -2.6, "PBEsol": -2.41}, "parts_of_PBEsol's_change_eV": {"initial_state": -1.67, "final_state": -0.74}, "size_check_eV": 0.13}, {"atom": "C24", "which": "2.1 Å from the defect's centre", "place": "2.0 Å into the 4H-SiC from interface 2", "bonds_angstrom": {"Si13": 1.774, "Si31": 1.789, "Si23": 1.795}, "bond_angles_degrees": [113, 115, 118], "iao_charge": -1.2, "C 1s shift, eV": {"HSE06": -2.66, "r²SCAN": -2.62, "PBEsol": -2.48}, "parts_of_PBEsol's_shift_eV": {"initial_state": -2.24, "final_state": -0.24}, "change_eV": {"HSE06": -2.78, "r²SCAN": -2.74, "PBEsol": -2.59}, "parts_of_PBEsol's_change_eV": {"initial_state": -2.26, "final_state": -0.33}, "size_check_eV": -0.03}], "near_atoms_angstrom": {"C56": [0.92, -0.68, 1.67], "C36": [-1.93, -0.7, 0.03], "C46": [-0.02, 2.06, -0.05], "C24": [0.99, -0.68, -1.74], "Si23": [0.87, -2.44, -1.46], "Si63": [2.59, -0.02, 1.53], "Si25": [-2.62, -0.02, -1.52], "Si31": [2.62, 0.02, -1.54], "Si77": [-0.01, -0.02, 3.05], "Si59": [-0.91, 2.49, 1.51], "Si55": [0.86, -2.48, 1.56], "Si47": [1.76, 2.52, -0.01], "Si57": [-2.67, -0.02, 1.56], "Si27": [-0.92, 2.47, -1.62], "Si35": [-1.79, -2.54, 0.03], "Si13": [0.0, -0.13, -3.11], "C42": [-0.02, -3.16, 0.05]}, "PBEsol's initial-state changes of the near atoms' lines, with no hole, eV": {"C56 1s": -1.67, "C36 1s": -0.96, "C46 1s": -0.87, "C24 1s": -2.26, "Si23 2p": -1.27, "Si63 2p": -1.06, "Si25 2p": -1.01, "Si31 2p": -1.3, "Si77 2p": -1.12, "Si59 2p": -0.92, "Si55 2p": -1.13, "Si47 2p": -0.97, "Si57 2p": -1.01, "Si27 2p": -1.0, "Si35 2p": -1.04, "Si13 2p": -1.47, "C42 1s": -0.96}}, {"charge": "−3", "net_spin_moment_mu_B": 1, "hirshfeld_spins_in_dft's_HSE06": {"C36": 0.56}, "Fermi levels at which our DFT code's HSE06 has it lowest of the charges that stayed at the defect, in eV over the valence edge of 4H-SiC where that layer comes nearest, in a gap of 3.13 eV": [2.82, 3.13], "place": "3.8 Å into the 4H-SiC from interface 2", "atoms_with_a_hole": [{"atom": "C56", "which": "2.1 Å from the defect's centre", "place": "5.5 Å into the 4H-SiC from interface 2", "bonds_angstrom": {"Si77": 1.767, "Si55": 1.781, "Si63": 1.784}, "bond_angles_degrees": [114, 115, 115], "iao_charge": -1.19, "C 1s shift, eV": {"HSE06": -3.21, "r²SCAN": -3.17, "PBEsol": -2.98}, "parts_of_PBEsol's_shift_eV": {"initial_state": -2.64, "final_state": -0.34}, "change_eV": {"HSE06": -3.21, "r²SCAN": -3.16, "PBEsol": -2.97}, "parts_of_PBEsol's_change_eV": {"initial_state": -2.6, "final_state": -0.37}, "size_check_eV": 0.06}, {"atom": "C24", "which": "2.1 Å from the defect's centre", "place": "2.0 Å into the 4H-SiC from interface 2", "bonds_angstrom": {"Si13": 1.767, "Si23": 1.781, "Si31": 1.782}, "bond_angles_degrees": [114, 116, 118], "iao_charge": -1.21, "C 1s shift, eV": {"HSE06": -3.16, "r²SCAN": -3.11, "PBEsol": -2.94}, "parts_of_PBEsol's_shift_eV": {"initial_state": -2.91, "final_state": -0.03}, "change_eV": {"HSE06": -3.29, "r²SCAN": -3.23, "PBEsol": -3.05}, "parts_of_PBEsol's_change_eV": {"initial_state": -2.93, "final_state": -0.12}, "size_check_eV": 0.05}], "near_atoms_angstrom": {"C46": [-0.04, 2.01, -0.05], "C36": [-1.94, -0.71, 0.03], "C56": [0.95, -0.72, 1.71], "C24": [1.01, -0.71, -1.76], "Si23": [0.87, -2.46, -1.45], "Si63": [2.58, -0.03, 1.53], "Si59": [-0.89, 2.48, 1.46], "Si47": [1.69, 2.5, -0.01], "Si25": [-2.62, -0.01, -1.51], "Si31": [2.62, 0.02, -1.53], "Si77": [0.0, -0.03, 3.03], "Si27": [-0.9, 2.48, -1.56], "Si55": [0.87, -2.49, 1.57], "Si57": [-2.67, -0.01, 1.55], "Si13": [0.01, -0.13, -3.1], "Si35": [-1.78, -2.55, 0.03], "C42": [-0.02, -3.18, 0.05]}, "PBEsol's initial-state changes of the near atoms' lines, with no hole, eV": {"C46 1s": -2.53, "C36 1s": -1.37, "C56 1s": -2.6, "C24 1s": -2.93, "Si23 2p": -1.75, "Si63 2p": -1.53, "Si59 2p": -1.54, "Si47 2p": -1.55, "Si25 2p": -1.4, "Si31 2p": -1.73, "Si77 2p": -1.58, "Si27 2p": -1.65, "Si55 2p": -1.66, "Si57 2p": -1.38, "Si13 2p": -1.94, "Si35 2p": -1.42, "C42 1s": -1.42}}], "agreement_of_the_functionals_on_the_changes": {"margin": 0.1, "all methods": {"on_each_atom's_sign": {"agree": 6, "disagree": 0}, "on_each_pair's_order": {"agree": 14, "disagree": 0, "too_close_to_tell": 1}}, "r²SCAN against HSE06": {"on_each_atom's_sign": {"agree": 6, "disagree": 0}, "on_each_pair's_order": {"agree": 14, "disagree": 0, "too_close_to_tell": 1}, "mean_difference": 0.00833, "mean_absolute_difference_as_percent_of_the_mean_size": 2.2, "mean_absolute_difference_in_changes_between_atoms_as_percent_of_their_mean_size": 2.9}, "PBEsol against HSE06": {"on_each_atom's_sign": {"agree": 5, "disagree": 0}, "on_each_pair's_order": {"agree": 9, "disagree": 0, "too_close_to_tell": 1}, "mean_difference": 0.17, "mean_absolute_difference_as_percent_of_the_mean_size": 7.3, "mean_absolute_difference_in_changes_between_atoms_as_percent_of_their_mean_size": 6.8}}, "median minutes for one hole on 32 CPUs, with each functional starting from the last one's orbitals": {"PBEsol": 3.3, "r²SCAN": 5.5, "HSE06": 21.2}, "run_times": ["single points of the ground state in VASP, in PBEsol, then r²SCAN, then HSE06, 5 runs (246 to 247 atoms): 1,082 to 5,057 s each on 32 vCPUs (AMD EPYC, Intel Xeon).", "single points with a core hole in VASP, in PBEsol, then r²SCAN, then HSE06, 9 runs (246 to 247 atoms): 1,022 to 3,392 s each on 32 vCPUs (AMD EPYC).", "single points with a core hole in VASP, in PBEsol, then r²SCAN, 3 runs (246 atoms): 555 to 1,025 s each on 32 vCPUs (AMD EPYC)."]}